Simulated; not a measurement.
{"formula": "Pt2InSi2", "space_group": "C2/m", "property": "electric field gradients and quadrupole couplings", "method": {"name": "r²SCAN", "program": "dft", "known_error": "These runs use's own PAW data, which differ from the ground state's."}, "notes": ["The gradients are for atoms at rest. Vzz is the tensor's principal value of largest size. A coupling is the size of eQVzz/h, for the isotope's tabulated quadrupole moment Q (Stone, IAEA, INDC(NDS)-0833, 2021).", "Spin–orbit coupling is left out, which can move the gradients at and beside Pt and In. In our tests it moved some heavy elements' by next to nothing, and Bi's in Bi₂Se₃ by over half.", "We haven't compared a gradient at Pt with measurement, so the known error doesn't cover it."], "caution": "Some of these results are doubtful; see the notes after them.", "values": {"sites": {"Pt": {"Vzz_1e21_V_per_m2": 13.9, "asymmetry": 0.76, "Vzz_axis": "at 68° to its shortest bond (to Si)"}, "In": {"Vzz_1e21_V_per_m2": -21.8, "asymmetry": 0.67, "isotope": "115In", "quadrupole_coupling_size_MHz": 408, "highest_NQR_line_MHz": 65.5}, "Si": {"Vzz_1e21_V_per_m2": 2.64, "asymmetry": 0.02}}}, "structure": {"cell": {"a": 5.637, "b": 6.845, "c": 4.819, "beta": 112.81}, "sites": [["Pt", "4g", 0, 0.2082, 0], ["In", "2c", 0, 0, 0.5], ["Si", "4i", 0.3994, 0, 0.2274]], "relaxed_in": "r²SCAN", "starting_structure": "a calculated one from the Alexandria database"}, "ground_state": {"method": "r²SCAN", "program": "dft", "energy_above_hull_meV_per_atom": 73, "magnetic_order": "none"}, "notes_on_the_results": {"notes": ["By Löwdin's projections in the DFT code, Pt's d orbitals hold 8.99 electrons, and dxy + dx²−y² − (dxz + dyz)/2 − dz² is −0.13, with z along the axis of Vzz. These counts move charge from anions to cations, so they compare only between sites with like neighbours, and to about 0.03 electron. A positive imbalance makes Vzz more positive, but uneven p orbitals, which aren't counted, often outweigh it.", "The gradient at Pt is what is left of large parts that cancel.", "At In and Si, a coarser mesh of k-points may change the gradient by up to a quarter, or by 0.04 × 10²¹ V/m² where it is small."]}, "run_times": {"this_property": ["r²SCAN single point with electric field gradients (5 atoms, 4,608 k-points): 89 s on 4 vCPUs (Intel Xeon).", "r²SCAN single point with electric field gradients on a coarser k-mesh as a check (5 atoms, 2,352 k-points): 78 s on 4 vCPUs (Intel Xeon).", "r²SCAN single point (5 atoms, 1,089 k-points): 23 s on 4 vCPUs (AMD EPYC).", "Together these used 13 vCPU-minutes."]}}